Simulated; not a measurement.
{"formula": "Mn8Co2C", "space_group": "Pmmm", "property": "plasma frequency and Fermi velocity", "method": {"name": "r²SCAN", "program": "The DFT code and BoltzTraP2 26.3.1", "known_error": "In our tests on 28 metals, its plasma frequencies missed the measured ones by 13% in the median and were mostly too high, most of all in the magnets Fe and FeSn, at 1.7 and 2.6 times the measured."}, "notes": ["BoltzTraP2 interpolated the bands from 1008 irreducible k-points. The sums over the Fermi surface are at 300 K, without spin–orbit coupling. The plasma frequency is Drude's, unscreened. All electrons are taken to have one mean free path λ, which isn't calculated. Correlations that make electrons heavier are left out.", "These are the figures of the magnetic order that is given, and can change much with that order.", "The remaining notes are on the crystal's structure and ground state.", "r²SCAN puts the magnetic metals Cr, Fe and Co too low in energy beside many of their compounds, so one that has been made can seem unstable, most of all where that element is among its competing phases.", "r²SCAN can give a metal moments that are too large, or that the real one lacks, and can choose the wrong order.", "r²SCAN's large moments on Mn made several metals' volumes over 5% too large in our tests."], "values": {"plasma_frequency_eV": 2.1, "rms_fermi_velocity_1e5_m_per_s": 1.84, "resistivity_times_mean_free_path_1e-16_ohm_m2": 23.5, "lowest_plasma_frequency_eV": 1.0, "highest_plasma_frequency_eV": 2.51, "resistivity_times_mean_free_path_along_best_axis_1e-16_ohm_m2": 17.1, "resistivity_times_mean_free_path_along_worst_axis_1e-16_ohm_m2": 76.1}, "structure": {"cell": {"a": 3.072, "b": 4.082, "c": 10.707}, "sites": [["Mn", "1a", 0, 0, 0], ["Mn", "1f", 0.5, 0.5, 0], ["Mn", "2q", 0, 0, 0.3777], ["Mn", "2r", 0, 0.5, 0.1914], ["Mn", "2t", 0.5, 0.5, 0.3818], ["Co", "2s", 0.5, 0, 0.1897], ["C", "1d", 0.5, 0, 0.5]], "relaxed_in": "r²SCAN", "starting_structure": "a calculated one from the Alexandria database"}, "ground_state": {"method": "r²SCAN", "program": "dft", "energy_above_hull_meV_per_atom": 158, "magnetic_order": "antiferromagnetic"}, "notes_on_the_results": {"notes": ["The plasma frequency is 2.51 eV along b, 2.45 along a and 1.00 along c, with a root mean square of 2.10. On their own k-mesh, these sums have 0.61 states per eV and atom at the Fermi level.", "The resistivity times λ is 17.1 × 10⁻¹⁶ Ω m² along a, 17.7 along b and 76.1 along c, with a harmonic mean of 23.5.", "The remaining notes are on the crystal's structure and ground state.", "The crystal's relaxation began in space group P4/mmm with 11 atoms in the primitive cell, and didn't keep that symmetry."]}, "run_times": {"this_property": ["r²SCAN single point with band energies, 14 runs (22 atoms, 392 k-points, spin-polarised): from 85 s (bands at 75 k-points) to 2.6 min (bands at 252 k-points) on 16 vCPUs (Intel Xeon), summing to 27 min.", "BoltzTraP2, band interpolation and Boltzmann transport, 4 runs (22 atoms, 26 bands): from 6 s (75 irreducible k-points) to 11 s (1,008 irreducible k-points) on 4 vCPUs (Intel Xeon), summing to 29 s.", "Together these used 7.2 vCPU-hours."]}}